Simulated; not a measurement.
{"what": "Modifying a surface, as before an etch: added HF, on a rearranged form of fluorinated β-Ga₂O₃(010), with terminal F and bridging F", "coverage": "2 HF molecules in the cell, which is 1.5 per nm², or 1 for each (1×1) cell of the unreconstructed face", "series": "The coverage changes, through 1, 2, 4, 6 and 8 in the cell.", "method": "Plane-wave PAW DFT in our DFT code, with a smooth cutoff centred on 570 eV, a Γ-centred 2×2 mesh, a dipole correction, and Gaussian smearing of 0.02 eV, extrapolated to zero. Slabs and gases were relaxed in r²SCAN+rVV10. RPBE, rev-vdW-DF2 and HSE06 are single points on the r²SCAN+rVV10 structures and lattice, and of those only rev-vdW-DF2 has dispersion. The cell keeps the untreated lattice, so a modified layer can be strained. Energies have no zero-point, thermal or spin–orbit terms, and none is a barrier. Each slab's energy had a search for lower electronic states, spin-polarised ones included (a lighter one in HSE06). Each gas is the lowest of a few shapes, in each functional's own lowest spin, which needn't be the measured ground state.", "starting_surface": "Ga₄₈F₃₂O₅₆, over 137.4 Å². The slab was cut from the bulk crystal, with 6 planes, of which the lowest 2 are held. Some of the top layer's O were each exchanged for two F, at places that were sought with the learned potential PET-MAD and ranked in r²SCAN+rVV10. Its back has the same ending, which is held too. All that, and any count in its name, describes the surface as it was first made. A further search with nothing added, on learned potentials and then in DFT, found a rearranged form, which is the start here. Its energy against the first, in eV a cell, is -1.60 in r²SCAN+rVV10, -0.19 in RPBE and -0.83 in rev-vdW-DF2. Back bonds broken: 15 Ga–O and 8 Ga–F. New ones: 12 Ga–F and 17 Ga–O. Some F has gone into the slab, down to 2.0 Å under the first form's top cation. Atoms other than H, N, O, S and halogens that lie over 1.2 Å from the first places that they best match: 12 Ga (up to 2.2 Å). A real surface needn't have this form.", "search": "Basin hopping with short anneals, on the learned potentials PET-MAD-XS and PET-MAD-S (1.6), which have no spin, tried 4,724 structures, with the added atoms on the surface, in its bonds and beneath it. From the lowest, 200 more were tried on another learned potential. The lowest from a search that began on the surface as it was first made was a start and a candidate too. The surface's own atoms could move, but none was added or lost. A structure didn't count if a molecule had come off (but for a hydride that hydrogen bonds hold), if two like added atoms had bonded, if one lay among the held atoms, or if it stood over 6 Å above the starting top. DFT calculated 21 of them and relaxed 20, with PET-MAD-S choosing the optimiser's steps. The lowest in this cell needn't be the real surface's form, nor one that it can reach.", "known_errors": "This surface's values haven't been checked against measurements. On elemental metals, r²SCAN+rVV10 overbound 14 measured adatoms by a mean 12% of their bonds (0.41 eV), and RPBE erred by 5%. Against nine measured enthalpies of reactions among main-group gases, the bare electronic energies were off by a mean 2% (0.16 eV) in r²SCAN+rVV10, 8% in RPBE, 5% in rev-vdW-DF2 and 2% in HSE06. Against four of tungsten's fluorides, which also lack spin–orbit coupling, r²SCAN+rVV10 overbound by a mean 7% (0.9 eV). Removal energies haven't been checked against measurements, and aren't etch rates. They can jump by several eV between coverages, with how well the hole heals. Of about 1,600 whose remaining atoms another calculation also reached, a fifth were over 10% lower with the rest in its lowest known form. RPBE's removal energies can be far below the others'. In one test each on Si, TiN and HfO₂, relaxing the slabs in RPBE at its own volume raised them by 1, 5 and 19% (up to 0.65 eV), which closed under a fifth of that difference. A second search, twice as hard and from another seed, ended over 0.05 eV a cell above or below the first in 3 of 78 plain overlayers, and in 33 of 76 rebuilt layers. Those 33 differed by a median 3% of the mean reaction energy (0.04 eV), and four by over 10%. On the same structures and one k-point, VASP differed from our DFT code by a mean 0.7% in both 173 reaction energies (0.01 eV) and 100 removal energies (0.03 eV). Lower structures can still have been missed. A rebuilt layer's shift of levels depends on the structure that its search ended in, which all the methods share. In 76 such layers a second search moved it by a mean 22% (0.24 eV) in r²SCAN+rVV10, and by up to 2 eV, with a change of sign. It moved 78 plain overlayers' shifts by a mean 4%, and seven of those by 0.05 to 0.5 eV.", "lowest_structure_in_r²SCAN+rVV10": "Back bonds broken in the cell: 4 (1 of them to the starting surface's bridging OH, NHₓ or F). Added atoms that lie beneath a neighbour, other than H on N, O or a halogen: 0. Atoms other than H, N, O, S and halogens that lie over 1.2 Å from the starting places that they best match: 1 Ga (up to 2.7 Å). Still whole: 1 of the 2 HF. New bonds among the surface's own atoms: 1 Ga–O.", "reaction_energies_eV (negative is downhill)": [{"reaction": "HF(g) → HF(surface, split or whole)", "mean_from_the_starting_surface": {"r²SCAN+rVV10": -0.71, "RPBE": -0.6, "rev-vdW-DF2": -0.69, "HSE06": -0.62}, "methods_on_its_sign": "they agree", "mean_from_1_to_2_in_the_cell": {"r²SCAN+rVV10": -0.77, "RPBE": -0.31, "rev-vdW-DF2": -0.65, "HSE06": -0.52}}], "taking_off_an_atom": {"about": "The energy to take one atom of the surface into the gas, alone or with ligands from within 5 Å. PET-MAD-S ranked up to 12 unlike atoms that have enough within that reach, mostly with only their own and the nearest others, and DFT relaxed what the easiest of those left behind. That had no further search, so each value is an upper bound on its reaction's energy in this cell. A lone atom was taken from a modified site. Bonds and moves are net changes, since a like atom can drop into the hole. Only these products were tried.", "from_this_surface": [{"leaves_as": "GaF₃(g)", "its_unpaired_electrons_in_r²SCAN+rVV10": 0, "energy_eV": {"r²SCAN+rVV10": 2.81, "RPBE": 1.33, "rev-vdW-DF2": 2.27, "HSE06": 2.09}, "methods_on_the_sign": "they agree", "bonds_cut": {"Ga–O": 2, "Ga–F": 1, "F–H": 1}, "net_bonds_gained_by_the_rest": {"O–H": 1}, "its_ligands": "It had 3 of its 3 ligands already.", "atoms_tried": 9, "largest_move_of_the_rest_Å": 1.84}, {"leaves_as": "H₂O(g)", "its_unpaired_electrons_in_r²SCAN+rVV10": 0, "energy_eV": {"r²SCAN+rVV10": 1.99, "RPBE": 1.32, "rev-vdW-DF2": 1.82, "HSE06": 1.73}, "methods_on_the_sign": "they agree", "bonds_cut": {"Ga–O": 3, "O–H": 1, "F–H": 1}, "net_bonds_gained_by_the_rest": {"Ga–F": 3, "Ga–O": -1}, "its_ligands": "It had none of its 2 ligands, and took 2 from other atoms.", "atoms_tried": 3, "largest_move_of_the_rest_Å": 2.84, "with_the_rest_in_its_lowest_known_form": {"about": "Another calculation reached a lower structure of the remaining atoms, as the surface with O replaced by 2 F (1 in the cell). Getting there from this one may take several hops, which weren't calculated.", "energy_eV": {"r²SCAN+rVV10": 0.39, "RPBE": -0.23, "rev-vdW-DF2": 0.45, "HSE06": -0.06}}}]}, "the_modified_layer": {"about": "All in r²SCAN+rVV10, as means over each group. For the surface's own atoms, two numbers are the values before and after the modification. Bonds are judged by distance. A back bond joins two of the starting surface's atoms, other than H and terminal groups, and counts as broken once it's 25% longer or another atom has gone into it. ICOHP (more negative for a stronger covalent bond, and not a bond energy) and the bond order ICOBI come from our DFT code's own, still provisional projection, and compare only between bonds of the same elements. Bader's charges are left out where their basins are in doubt. Löwdin's depend on the projection, and show only trends. The starting surface already has atoms like the added ones, so which count as added, here and in the structure, goes only by matching their places, and differs from the net change. That also counts any contact that has only slipped across our limit for a bond, with hardly a move.", "added_atoms": [{"atoms": "1 F, bonded to 1 Ga", "height_over_those_Å": 1.08, "Bader_charge_e": -0.71, "Löwdin_charge_e": -0.47, "F–Ga": {"length_Å": 1.724, "ICOHP_eV": -7.55, "ICOBI": 0.73}}, {"atoms": "1 F, bonded to 1 Ga and 1 H", "height_over_those_Å": 0.79, "Bader_charge_e": -0.74, "Löwdin_charge_e": -0.39, "F–Ga": {"length_Å": 1.933, "ICOHP_eV": -4.37, "ICOBI": 0.37}, "F–H": {"length_Å": 1.068, "ICOHP_eV": -6.82, "ICOBI": 0.46}}, {"atoms": "1 H, bonded to 1 O", "height_over_those_Å": 0.86, "Bader_charge_e": 0.63, "Löwdin_charge_e": 0.43, "H–O": {"length_Å": 0.967, "ICOHP_eV": -9.21, "ICOBI": 0.78}}, {"atoms": "1 H, bonded to 1 F", "height_over_those_Å": -0.47, "Bader_charge_e": 0.75, "Löwdin_charge_e": 0.47, "H–F": {"length_Å": 1.068, "ICOHP_eV": -6.82, "ICOBI": 0.46}}], "net_change_in_the_count_of_F_atoms, by_their_bonds_to_atoms_other_than_H": {"F with 1": 3, "F with 2": -1}, "lowest_and_highest_added_atom_over_the_starting_top_Å": [-0.49, 1.28], "mean_distance_to_the_nearest_like_added_atom_Å": {"H": 3.11, "F": 2.81}, "the_surface's_atoms": [{"atoms": "1 Ga, bonded to 2 F of the added atoms", "rise_Å": 1.38, "Bader_charge_e": [2.08, 2.1], "change_of_Löwdin_charge_e": 0.12, "back_bonds_an_atom": {"before": 6.0, "kept": 2.0, "broken": 4.0, "new": {"O": 1.0}}, "kept_back_bonds": {"to": "F, O", "length_Å": [1.908, 1.875], "ICOHP_eV": [-4.95, -5.08], "ICOBI": [0.456, 0.497]}}, {"atoms": "1 O, bonded to 1 H of the added atoms", "rise_Å": 0.11, "Bader_charge_e": [-1.31, -1.27], "change_of_Löwdin_charge_e": 0.06, "back_bonds_an_atom": {"before": 3.0, "kept": 2.0, "broken": 1.0}, "kept_back_bonds": {"to": "Ga", "length_Å": [1.866, 1.898], "ICOHP_eV": [-5.83, -5.31], "ICOBI": [0.584, 0.518]}}], "broken_back_bonds_in_the_cell": 4}, "levels_eV": {"about": "The edges are the highest filled and lowest empty levels on the mesh, from the vacuum over the top face. The whole slab's are often states of its untreated back, so the upper half's take only levels with a third or more of their weight above about the starting slab's middle, and can jump by 1 eV or more as a level crosses that share. They are a thin slab's, which may be surface states, and aren't the bulk's ionisation energy or electron affinity.", "edges": {"r²SCAN+rVV10": {"before": {"whole_slab": [-9.01, -5.66], "upper_half": [-9.01, -5.66]}, "after": {"whole_slab": [-9.07, -5.61], "upper_half": [-9.07, -5.61]}}, "HSE06": {"before": {"whole_slab": [-9.92, -5.34], "upper_half": [-9.92, -5.34]}, "after": {"whole_slab": [-9.98, -5.3], "upper_half": [-9.98, -5.3]}}}, "rise_of_the_vacuum_level_over_the_held_atoms'_potential": {"r²SCAN+rVV10": -0.04, "RPBE": -0.03, "rev-vdW-DF2": -0.04, "HSE06": -0.04}}, "other_structures": {"others_that_r²SCAN+rVV10_relaxed_to_within_0.01_to_0.2_eV_a_cell": 7, "some_with_other_sites_or_bonds (which needn't be the next lowest)": [{"r²SCAN+rVV10_energy_above_this_one_eV_a_cell": 0.11, "added_atoms": "1 F bonded to 1 H; 1 F bonded to 2 Ga, with at least one of those over 0.6 Å above it; 1 H bonded to 1 F; 1 H bonded to 1 O. Broken bonds of the surface's own: 2."}, {"r²SCAN+rVV10_energy_above_this_one_eV_a_cell": 0.2, "added_atoms": "2 H bonded to 1 F; 1 F bonded to 1 Ga and 1 H; 1 F bonded to 1 H. Broken bonds of the surface's own: 0."}]}, "structure": {"about": "Relaxed in r²SCAN+rVV10, in Cartesian Å, and without its 88 deepest atoms.", "cell": [[11.595, 0.0, 0.0], [-2.913, 11.854, 0.0], [0.0, 0.0, 30.0]], "added": ["F -0.33 1.55 13.54", "F 2.06 3.03 13.50", "H 10.65 0.82 13.07", "H 8.36 9.91 11.77"], "others": ["F 7.12 11.82 12.44", "Ga 1.17 2.03 12.42", "F 1.59 0.16 12.40", "F -1.24 7.72 12.37", "F 10.00 4.14 12.32", "F 4.36 11.83 12.23", "F 4.31 0.04 12.22", "F 4.32 4.51 12.01", "F 4.39 7.39 11.99", "Ga 5.80 0.01 11.07", "Ga 8.80 0.03 11.01", "O 2.72 1.98 10.96", "Ga -0.09 11.78 10.96", "O 0.11 2.30 10.94", "Ga -1.28 8.69 10.93", "Ga 10.03 3.12 10.91", "Ga 4.26 3.02 10.91", "O 8.68 9.62 10.91", "Ga 4.42 8.87 10.86", "O 5.91 9.93 10.86", "O 5.75 1.96 10.86", "O 2.92 9.91 10.85", "O 8.64 1.94 10.78", "F 2.50 6.05 10.77", "F 6.19 5.82 10.77", "O 0.07 9.91 10.77", "Ga 4.34 5.94 10.57", "F 8.62 6.04 10.54", "F 0.07 5.82 10.54", "O 1.44 11.81 9.64", "O 7.23 0.08 9.64", "O 7.16 11.77 9.59", "Ga 7.16 2.04 9.57", "Ga 7.34 9.88 9.57", "O 1.56 0.11 9.56", "Ga 1.54 9.82 9.55", "O 4.22 4.28 9.53", "O 4.45 7.58 9.50", "Ga 1.30 1.99 9.50", "Ga -1.45 5.92 9.42", "O -1.33 7.78 9.32", "O 10.02 4.06 9.31", "F 7.15 7.87 9.27", "F 7.33 3.99 9.27", "F 1.36 7.88 9.26", "F 1.53 4.00 9.26", "Ga 7.25 5.94 9.25", "Ga 1.44 5.93 9.25"]}, "run_times": ["r²SCAN+rVV10 relaxation of the starting surface in our DFT code, with other functionals' single points, 2 runs (136 atoms): 903 to 1,370 s each on 16 vCPUs (AMD EPYC, Intel Xeon).", "r²SCAN+rVV10 relaxations of a gas in our DFT code, with other functionals' single points, 3 runs (2 to 4 atoms): 88 to 1,851 s each on 8 vCPUs (AMD EPYC, Intel Xeon).", "relaxations with the treatment undone, on the learned potential PET-MAD-S (1.6): 51 s on 16 vCPUs (Intel Xeon 6975P-C).", "HSE06 single points in our DFT code, from r²SCAN+rVV10's states, 2 runs (136 to 140 atoms): 52 to 125 s each on one H100.", "basin hopping on the learned potentials PET-MAD-XS and PET-MAD-S (1.6), 2 runs (140 atoms): 1,370 to 1,709 s each on 16 vCPUs (Intel Xeon).", "random changes to structures, with no calculation: 8 s on 4 vCPUs (AMD EPYC).", "relaxations with a learned potential, and not DFT (140 atoms): 16 s on one shared H100.", "r²SCAN+rVV10 relaxations of a coverage's candidates in our DFT code, with other functionals' single points (140 atoms): 7,273 s on 16 vCPUs (Intel Xeon).", "r²SCAN+rVV10 relaxations of the surfaces that products leave behind, in our DFT code, with other functionals' single points (137 atoms): 2,116 s on 16 vCPUs (Intel Xeon 6975P-C)."]}